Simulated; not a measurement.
{"series": "Capture at the (0/-1) level of Zn_Ga in β-Ga₂O₃, alone and with a neighbouring defect", "what_changes": "the neighbour", "about": "These values are gathered from the members' own records, and the series may have further members that aren't given here. A pair of members is compared in the methods that have both. The methods disagree on it if two put it in opposite orders, each by more than any stated margin, and it's otherwise too close to tell if one is within that margin. Signs are counted likewise. A percentage is null where the mean size is within the margin. Agreement between methods doesn't show that they're right.", "quantities": [{"quantity": "the level above the valence band, in eV", "methods_and_checks": ["DFT, in supercells of 120 to 224 sites, with the screened hybrid HSE06, r²SCAN with 1/ε∞ of exact exchange (DD-r²SCAN), the middle-range hybrid HISS and plain r²SCAN. Each has its own band edges and its own curves, along the line between the two charges' minima. A small v is a vacancy. HSE06's levels passed their lab check, missing 55 measured ones, mostly in Si, Ge and GaN, by 0.13 eV on average (10% of the gap), while HISS's and r²SCAN's failed it. HSE06's differences within a host missed by 0.14 eV, nearly their own mean size, its only three in oxides were about 0.4 eV too shallow, and no gate oxide or silicon nitride was checked."], "members": [{"member": "Zn_Ga", "note": "It lies on site 1 of Ga's 2 kinds (4 O at a mean 1.84 Å in the crystal). Its own record has further notes.", "HSE06": 1.01, "DD-r²SCAN": 1.81, "HISS": 1.65, "r²SCAN": 0.4}, {"member": "Li_Ga–Zn_Ga", "note": "It lies on site 1 of Ga's 2 kinds (4 O at a mean 1.84 Å in the crystal) and site 1 of Ga's 2 kinds (4 O at a mean 1.84 Å in the crystal).", "HSE06": 1.63, "DD-r²SCAN": 2.37, "HISS": 2.17}, {"member": "Be_Ga–Zn_Ga", "note": "It lies on site 1 of Ga's 2 kinds (4 O at a mean 1.84 Å in the crystal) and site 2 of Ga's 2 kinds (6 O at a mean 2.00 Å in the crystal). Its own record has further notes.", "HSE06": 1.42, "DD-r²SCAN": 1.84, "HISS": 1.93}, {"member": "C_O–Zn_Ga", "note": "It lies on site 1 of Ga's 2 kinds (4 O at a mean 1.84 Å in the crystal) and site 3 of O's 3 kinds (3 Ga at a mean 1.87 Å in the crystal). Its own record has further notes.", "HSE06": 3.07, "DD-r²SCAN": 3.88, "HISS": 3.76, "r²SCAN": 2.25}, {"member": "Mg_Ga–Zn_Ga", "note": "It lies on site 1 of Ga's 2 kinds (4 O at a mean 1.84 Å in the crystal) and site 2 of Ga's 2 kinds (6 O at a mean 2.00 Å in the crystal). Its own record has further notes.", "HSE06": 0.99, "DD-r²SCAN": 1.74, "HISS": 1.54}, {"member": "Al_Ga–Zn_Ga", "note": "It lies on site 1 of Ga's 2 kinds (4 O at a mean 1.84 Å in the crystal) and site 2 of Ga's 2 kinds (6 O at a mean 2.00 Å in the crystal). Its own record has further notes.", "HSE06": 1.0, "DD-r²SCAN": 1.75, "HISS": 1.55, "r²SCAN": 0.42}, {"member": "S_O–Zn_Ga", "note": "It lies on site 1 of Ga's 2 kinds (4 O at a mean 1.84 Å in the crystal) and site 1 of O's 3 kinds (3 Ga at a mean 1.91 Å in the crystal). 0 is never the stable charge.", "HSE06": 1.7, "DD-r²SCAN": 2.43, "HISS": 2.31, "r²SCAN": 1.01}, {"member": "Ca_Ga–Zn_Ga", "note": "It lies on site 1 of Ga's 2 kinds (4 O at a mean 1.84 Å in the crystal) and site 2 of Ga's 2 kinds (6 O at a mean 2.00 Å in the crystal). Its own record has further notes.", "HSE06": 0.98, "DD-r²SCAN": 1.75, "HISS": 1.55}, {"member": "Fe_Ga–Zn_Ga", "note": "It lies on site 1 of Ga's 2 kinds (4 O at a mean 1.84 Å in the crystal) and site 2 of Ga's 2 kinds (6 O at a mean 2.00 Å in the crystal).", "HSE06": 1.3, "DD-r²SCAN": 1.57, "HISS": 1.46, "r²SCAN": 1.12}, {"member": "Zn_Ga–Zn_Ga", "note": "It lies on site 1 of Ga's 2 kinds (4 O at a mean 1.84 Å in the crystal) and site 1 of Ga's 2 kinds (4 O at a mean 1.84 Å in the crystal). Its own record has further notes.", "HSE06": 1.29, "DD-r²SCAN": 1.7, "HISS": 1.82}, {"member": "In_Ga–Zn_Ga", "note": "It lies on site 1 of Ga's 2 kinds (4 O at a mean 1.84 Å in the crystal) and site 2 of Ga's 2 kinds (6 O at a mean 2.00 Å in the crystal). Its own record has further notes.", "HSE06": 0.97, "HISS": 1.61, "r²SCAN": 0.38}]}, {"quantity": "the mean of the two charges' relaxation energies, in eV", "methods_and_checks": ["DFT, in supercells of 120 to 224 sites, with the screened hybrid HSE06, r²SCAN with 1/ε∞ of exact exchange (DD-r²SCAN), the middle-range hybrid HISS and plain r²SCAN. Each has its own band edges and its own curves, along the line between the two charges' minima. A small v is a vacancy. These missed their lab check: 20 in HSE06, mostly in GaN, were too large by 0.17 eV on average (53% of their mean), as an offset and not a factor, though changes within a host were good to 28%."], "members": [{"member": "Zn_Ga", "note": "It lies on site 1 of Ga's 2 kinds (4 O at a mean 1.84 Å in the crystal). Its own record has further notes. r²SCAN's rests on an extended curve.", "DD-r²SCAN": 1.34, "HISS": 1.42}, {"member": "Li_Ga–Zn_Ga", "note": "It lies on site 1 of Ga's 2 kinds (4 O at a mean 1.84 Å in the crystal) and site 1 of Ga's 2 kinds (4 O at a mean 1.84 Å in the crystal).", "HSE06": 1.33, "DD-r²SCAN": 1.43, "HISS": 1.49, "r²SCAN": 1.0}, {"member": "Be_Ga–Zn_Ga", "note": "It lies on site 1 of Ga's 2 kinds (4 O at a mean 1.84 Å in the crystal) and site 2 of Ga's 2 kinds (6 O at a mean 2.00 Å in the crystal). Its own record has further notes. HSE06's, DD-r²SCAN's, HISS's and r²SCAN's rest on an extended curve.", "HSE06": 3.46, "DD-r²SCAN": 3.87, "HISS": 4.27, "r²SCAN": 2.55}, {"member": "C_O–Zn_Ga", "note": "It lies on site 1 of Ga's 2 kinds (4 O at a mean 1.84 Å in the crystal) and site 3 of O's 3 kinds (3 Ga at a mean 1.87 Å in the crystal). Its own record has further notes.", "DD-r²SCAN": 1.22, "HISS": 1.25, "r²SCAN": 1.04}, {"member": "Mg_Ga–Zn_Ga", "note": "It lies on site 1 of Ga's 2 kinds (4 O at a mean 1.84 Å in the crystal) and site 2 of Ga's 2 kinds (6 O at a mean 2.00 Å in the crystal). Its own record has further notes. r²SCAN's rests on an extended curve.", "HISS": 1.39, "r²SCAN": 0.68}, {"member": "Al_Ga–Zn_Ga", "note": "It lies on site 1 of Ga's 2 kinds (4 O at a mean 1.84 Å in the crystal) and site 2 of Ga's 2 kinds (6 O at a mean 2.00 Å in the crystal). Its own record has further notes. r²SCAN's rests on an extended curve.", "DD-r²SCAN": 1.3, "HISS": 1.38}, {"member": "S_O–Zn_Ga", "note": "It lies on site 1 of Ga's 2 kinds (4 O at a mean 1.84 Å in the crystal) and site 1 of O's 3 kinds (3 Ga at a mean 1.91 Å in the crystal). 0 is never the stable charge.", "HSE06": 1.01}, {"member": "Ca_Ga–Zn_Ga", "note": "It lies on site 1 of Ga's 2 kinds (4 O at a mean 1.84 Å in the crystal) and site 2 of Ga's 2 kinds (6 O at a mean 2.00 Å in the crystal). Its own record has further notes. r²SCAN's rests on an extended curve.", "HSE06": 1.15, "DD-r²SCAN": 1.34, "HISS": 1.42, "r²SCAN": 0.68}, {"member": "Fe_Ga–Zn_Ga", "note": "It lies on site 1 of Ga's 2 kinds (4 O at a mean 1.84 Å in the crystal) and site 2 of Ga's 2 kinds (6 O at a mean 2.00 Å in the crystal).", "HSE06": 1.08, "DD-r²SCAN": 1.01, "HISS": 1.17, "r²SCAN": 0.97}, {"member": "Zn_Ga–Zn_Ga", "note": "It lies on site 1 of Ga's 2 kinds (4 O at a mean 1.84 Å in the crystal) and site 1 of Ga's 2 kinds (4 O at a mean 1.84 Å in the crystal). Its own record has further notes. HSE06's, DD-r²SCAN's, HISS's and r²SCAN's rest on an extended curve.", "HSE06": 3.18, "DD-r²SCAN": 3.54, "HISS": 3.95}, {"member": "In_Ga–Zn_Ga", "note": "It lies on site 1 of Ga's 2 kinds (4 O at a mean 1.84 Å in the crystal) and site 2 of Ga's 2 kinds (6 O at a mean 2.00 Å in the crystal). Its own record has further notes. r²SCAN's rests on an extended curve.", "HSE06": 1.07, "DD-r²SCAN": 1.33, "HISS": 1.42}]}, {"quantity": "the classical barrier to capturing an electron, in eV, where the level is in the gap and the curves give one under 2.5", "methods_and_checks": ["DFT, in supercells of 120 to 224 sites, with the screened hybrid HSE06, r²SCAN with 1/ε∞ of exact exchange (DD-r²SCAN), the middle-range hybrid HISS and plain r²SCAN. Each has its own band edges and its own curves, along the line between the two charges' minima. A small v is a vacancy. These missed their lab check: half of 16 in HSE06 were 0.12 to 2.3 eV where the measured activation energy is under 0.09, so a high one doesn't show that the real capture is slow."], "members": [{"member": "Zn_Ga", "note": "It lies on site 1 of Ga's 2 kinds (4 O at a mean 1.84 Å in the crystal). Its own record has further notes."}, {"member": "Li_Ga–Zn_Ga", "note": "It lies on site 1 of Ga's 2 kinds (4 O at a mean 1.84 Å in the crystal) and site 1 of Ga's 2 kinds (4 O at a mean 1.84 Å in the crystal)."}, {"member": "Be_Ga–Zn_Ga", "note": "It lies on site 1 of Ga's 2 kinds (4 O at a mean 1.84 Å in the crystal) and site 2 of Ga's 2 kinds (6 O at a mean 2.00 Å in the crystal). Its own record has further notes. HSE06's is 0.1 to 0.3, by where the extension begins."}, {"member": "C_O–Zn_Ga", "note": "It lies on site 1 of Ga's 2 kinds (4 O at a mean 1.84 Å in the crystal) and site 3 of O's 3 kinds (3 Ga at a mean 1.87 Å in the crystal). Its own record has further notes.", "HSE06": 0.0, "DD-r²SCAN": 0.03, "HISS": 0.02, "r²SCAN": 0.02}, {"member": "Mg_Ga–Zn_Ga", "note": "It lies on site 1 of Ga's 2 kinds (4 O at a mean 1.84 Å in the crystal) and site 2 of Ga's 2 kinds (6 O at a mean 2.00 Å in the crystal). Its own record has further notes. HSE06's, DD-r²SCAN's, HISS's and r²SCAN's rest on an extended curve."}, {"member": "Al_Ga–Zn_Ga", "note": "It lies on site 1 of Ga's 2 kinds (4 O at a mean 1.84 Å in the crystal) and site 2 of Ga's 2 kinds (6 O at a mean 2.00 Å in the crystal). Its own record has further notes."}, {"member": "S_O–Zn_Ga", "note": "It lies on site 1 of Ga's 2 kinds (4 O at a mean 1.84 Å in the crystal) and site 1 of O's 3 kinds (3 Ga at a mean 1.91 Å in the crystal). 0 is never the stable charge."}, {"member": "Ca_Ga–Zn_Ga", "note": "It lies on site 1 of Ga's 2 kinds (4 O at a mean 1.84 Å in the crystal) and site 2 of Ga's 2 kinds (6 O at a mean 2.00 Å in the crystal). Its own record has further notes. HSE06's, DD-r²SCAN's, HISS's and r²SCAN's rest on an extended curve."}, {"member": "Fe_Ga–Zn_Ga", "note": "It lies on site 1 of Ga's 2 kinds (4 O at a mean 1.84 Å in the crystal) and site 2 of Ga's 2 kinds (6 O at a mean 2.00 Å in the crystal)."}, {"member": "Zn_Ga–Zn_Ga", "note": "It lies on site 1 of Ga's 2 kinds (4 O at a mean 1.84 Å in the crystal) and site 1 of Ga's 2 kinds (4 O at a mean 1.84 Å in the crystal). Its own record has further notes. HSE06's is 0.0 to 0.1, by where the extension begins. DD-r²SCAN's and r²SCAN's rest on an extended curve.", "DD-r²SCAN": 0.04, "r²SCAN": 0.07}, {"member": "In_Ga–Zn_Ga", "note": "It lies on site 1 of Ga's 2 kinds (4 O at a mean 1.84 Å in the crystal) and site 2 of Ga's 2 kinds (6 O at a mean 2.00 Å in the crystal). Its own record has further notes."}]}, {"quantity": "the classical barrier to capturing a hole, in eV, where the level is in the gap and the curves give one under 2.5", "methods_and_checks": ["DFT, in supercells of 120 to 224 sites, with the screened hybrid HSE06, r²SCAN with 1/ε∞ of exact exchange (DD-r²SCAN), the middle-range hybrid HISS and plain r²SCAN. Each has its own band edges and its own curves, along the line between the two charges' minima. A small v is a vacancy. These missed their lab check: half of 16 in HSE06 were 0.12 to 2.3 eV where the measured activation energy is under 0.09, so a high one doesn't show that the real capture is slow."], "members": [{"member": "Zn_Ga", "note": "It lies on site 1 of Ga's 2 kinds (4 O at a mean 1.84 Å in the crystal). Its own record has further notes. HSE06's, DD-r²SCAN's, HISS's and r²SCAN's rest on an extended curve.", "HSE06": 0.0, "HISS": 0.02, "r²SCAN": 0.0}, {"member": "Li_Ga–Zn_Ga", "note": "It lies on site 1 of Ga's 2 kinds (4 O at a mean 1.84 Å in the crystal) and site 1 of Ga's 2 kinds (4 O at a mean 1.84 Å in the crystal). HSE06's, DD-r²SCAN's, HISS's and r²SCAN's rest on an extended curve.", "HSE06": 0.09, "r²SCAN": 0.01}, {"member": "Be_Ga–Zn_Ga", "note": "It lies on site 1 of Ga's 2 kinds (4 O at a mean 1.84 Å in the crystal) and site 2 of Ga's 2 kinds (6 O at a mean 2.00 Å in the crystal). Its own record has further notes. DD-r²SCAN's and r²SCAN's rest on an extended curve."}, {"member": "C_O–Zn_Ga", "note": "It lies on site 1 of Ga's 2 kinds (4 O at a mean 1.84 Å in the crystal) and site 3 of O's 3 kinds (3 Ga at a mean 1.87 Å in the crystal). Its own record has further notes."}, {"member": "Mg_Ga–Zn_Ga", "note": "It lies on site 1 of Ga's 2 kinds (4 O at a mean 1.84 Å in the crystal) and site 2 of Ga's 2 kinds (6 O at a mean 2.00 Å in the crystal). Its own record has further notes. HSE06's, DD-r²SCAN's, HISS's and r²SCAN's rest on an extended curve.", "HSE06": 0.0, "DD-r²SCAN": 0.09, "HISS": 0.02, "r²SCAN": 0.02}, {"member": "Al_Ga–Zn_Ga", "note": "It lies on site 1 of Ga's 2 kinds (4 O at a mean 1.84 Å in the crystal) and site 2 of Ga's 2 kinds (6 O at a mean 2.00 Å in the crystal). Its own record has further notes. HSE06's, DD-r²SCAN's, HISS's and r²SCAN's rest on an extended curve.", "HSE06": 0.0, "DD-r²SCAN": 0.07, "HISS": 0.02, "r²SCAN": 0.0}, {"member": "S_O–Zn_Ga", "note": "It lies on site 1 of Ga's 2 kinds (4 O at a mean 1.84 Å in the crystal) and site 1 of O's 3 kinds (3 Ga at a mean 1.91 Å in the crystal). 0 is never the stable charge. HSE06's, DD-r²SCAN's, HISS's and r²SCAN's rest on an extended curve.", "r²SCAN": 0.03}, {"member": "Ca_Ga–Zn_Ga", "note": "It lies on site 1 of Ga's 2 kinds (4 O at a mean 1.84 Å in the crystal) and site 2 of Ga's 2 kinds (6 O at a mean 2.00 Å in the crystal). Its own record has further notes. DD-r²SCAN's, HISS's and r²SCAN's rest on an extended curve.", "HSE06": 0.0, "DD-r²SCAN": 0.09, "HISS": 0.02, "r²SCAN": 0.03}, {"member": "Fe_Ga–Zn_Ga", "note": "It lies on site 1 of Ga's 2 kinds (4 O at a mean 1.84 Å in the crystal) and site 2 of Ga's 2 kinds (6 O at a mean 2.00 Å in the crystal). HSE06's, DD-r²SCAN's, HISS's and r²SCAN's rest on an extended curve.", "HSE06": 0.05, "HISS": 0.07, "r²SCAN": 0.03}, {"member": "Zn_Ga–Zn_Ga", "note": "It lies on site 1 of Ga's 2 kinds (4 O at a mean 1.84 Å in the crystal) and site 1 of Ga's 2 kinds (4 O at a mean 1.84 Å in the crystal). Its own record has further notes. r²SCAN's rests on an extended curve."}, {"member": "In_Ga–Zn_Ga", "note": "It lies on site 1 of Ga's 2 kinds (4 O at a mean 1.84 Å in the crystal) and site 2 of Ga's 2 kinds (6 O at a mean 2.00 Å in the crystal). Its own record has further notes. HSE06's, DD-r²SCAN's, HISS's and r²SCAN's rest on an extended curve.", "HSE06": 0.0, "DD-r²SCAN": 0.07, "HISS": 0.02, "r²SCAN": 0.0}]}]}